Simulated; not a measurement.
{"series": "Permittivity and gap: perovskite BaTiO₃ with 1 K for Ba and 1 M for Ti in 8 formula units, with its cations in a quasi-random order, stress-free", "what_changes": "M", "about": "These values are gathered from the members' own records, and the series may have further members that aren't given here. A pair of members is compared in the methods that have both. The methods disagree on it if two put it in opposite orders, each by more than any stated margin, and it's otherwise too close to tell if one is within that margin. Signs are counted likewise. A percentage is null where the mean size is within the margin. Agreement between methods doesn't show that they're right.", "quantities": [{"quantity": "1000 over the mean static permittivity", "methods_and_checks": ["DFT in VASP at 0 K, in small ordered cells, from structures that the learned potential PET-MAD proposed. Each functional has its own relaxations. A ferroelectric cell's permittivity is that of one frozen domain. So a dopant or strain that makes it more polar can lower it here, and yet raise it at room temperature, by bringing the Curie point nearer. No such permittivity has a check against measurements. Of the checks against measurements that bear on such cells, r²SCAN+rVV10 passed 2 and missed 3, as the members' records say. It missed the check of changes with doping and alloying. A doped cell is one arrangement in one shape of cell, either of which can decide the sign of a change."], "members": [{"member": "Nb", "note": "By formal charges, its ions' shifts give a polarisation in µC/cm² of 21.8 in r²SCAN+rVV10, 21.4 in PBEsol and 17 in the LDA. Its own record lists a doubt.", "r²SCAN+rVV10": 16.5, "PBEsol": 15.6, "LDA": 12.9}, {"member": "Ta", "note": "By formal charges, its ions' shifts give a polarisation in µC/cm² of 20.5 in r²SCAN+rVV10, 20.3 in PBEsol and 16.5 in the LDA. Its own record lists a doubt.", "r²SCAN+rVV10": 19.3, "PBEsol": 18.1, "LDA": 14.4}], "agreement": {"margin": 0.4, "all methods": {"on_each_member's_sign": {"agree": 2, "disagree": 0}, "on_each_pair's_order": {"agree": 1, "disagree": 0}}, "PBEsol against r²SCAN+rVV10": {"on_each_member's_sign": {"agree": 2, "disagree": 0}, "on_each_pair's_order": {"agree": 1, "disagree": 0}, "mean_difference": -1.05, "mean_absolute_difference_as_percent_of_the_mean_size": 5.9, "mean_absolute_difference_in_changes_between_members_as_percent_of_their_mean_size": 10.7}, "LDA against r²SCAN+rVV10": {"on_each_member's_sign": {"agree": 2, "disagree": 0}, "on_each_pair's_order": {"agree": 1, "disagree": 0}, "mean_difference": -4.25, "mean_absolute_difference_as_percent_of_the_mean_size": 23.7, "mean_absolute_difference_in_changes_between_members_as_percent_of_their_mean_size": 46.4}}}, {"quantity": "the permittivity between fields of ±1 MV/cm along the most polarisable axis", "methods_and_checks": ["DFT in VASP at 0 K, in small ordered cells, from structures that the learned potential PET-MAD proposed. Each functional has its own relaxations. Of the checks against measurements that bear on such cells, r²SCAN+rVV10 passed none and missed 1, as the members' records say. A doped cell is one arrangement in one shape of cell, either of which can decide the sign of a change."], "members": [{"member": "Nb", "note": "The field switches it in the LDA. Its own record lists a doubt.", "r²SCAN+rVV10": 71.1, "PBEsol": 74.0, "LDA": 246.0}, {"member": "Ta", "note": "The field switches it in the LDA. Its own record lists a doubt.", "r²SCAN+rVV10": 56.1, "PBEsol": 62.0, "LDA": 235.0}], "agreement": {"margin": 2.1, "all methods": {"on_each_member's_sign": {"agree": 2, "disagree": 0}, "on_each_pair's_order": {"agree": 1, "disagree": 0}}, "PBEsol against r²SCAN+rVV10": {"on_each_member's_sign": {"agree": 2, "disagree": 0}, "on_each_pair's_order": {"agree": 1, "disagree": 0}, "mean_difference": 4.4, "mean_absolute_difference_as_percent_of_the_mean_size": 6.9, "mean_absolute_difference_in_changes_between_members_as_percent_of_their_mean_size": 20.0}, "LDA against r²SCAN+rVV10": {"on_each_member's_sign": {"agree": 2, "disagree": 0}, "on_each_pair's_order": {"agree": 1, "disagree": 0}, "mean_difference": 177.0, "mean_absolute_difference_as_percent_of_the_mean_size": 278.1, "mean_absolute_difference_in_changes_between_members_as_percent_of_their_mean_size": 26.7}}}, {"quantity": "the gap, in eV", "methods_and_checks": ["DFT in VASP at 0 K, in small ordered cells, from structures that the learned potential PET-MAD proposed. Each functional has its own relaxations, but for the hybrids and any G₀W₀, which are on the r²SCAN+rVV10 structures. Of the checks against measurements that bear on such cells, HSE06 passed 1 and missed none, as the members' records say. A doped cell is one arrangement in one shape of cell, either of which can decide the sign of a change."], "members": [{"member": "Nb", "note": "Its own record lists a doubt.", "r²SCAN+rVV10": 2.52, "PBEsol": 2.11, "LDA": 1.98, "HSE06": 3.59, "dielectric-dependent hybrid": 3.63}, {"member": "Ta", "note": "Its own record lists a doubt.", "r²SCAN+rVV10": 2.63, "PBEsol": 2.22, "LDA": 2.08, "HSE06": 3.73, "dielectric-dependent hybrid": 3.78}], "agreement": {"margin": 0.02, "all methods": {"on_each_member's_sign": {"agree": 2, "disagree": 0}, "on_each_pair's_order": {"agree": 1, "disagree": 0}}, "PBEsol against r²SCAN+rVV10": {"on_each_member's_sign": {"agree": 2, "disagree": 0}, "on_each_pair's_order": {"agree": 1, "disagree": 0}, "mean_difference": -0.41, "mean_absolute_difference_as_percent_of_the_mean_size": 15.9, "mean_absolute_difference_in_changes_between_members_as_percent_of_their_mean_size": 0.0}, "LDA against r²SCAN+rVV10": {"on_each_member's_sign": {"agree": 2, "disagree": 0}, "on_each_pair's_order": {"agree": 1, "disagree": 0}, "mean_difference": -0.545, "mean_absolute_difference_as_percent_of_the_mean_size": 21.2, "mean_absolute_difference_in_changes_between_members_as_percent_of_their_mean_size": 9.1}, "HSE06 against r²SCAN+rVV10": {"on_each_member's_sign": {"agree": 2, "disagree": 0}, "on_each_pair's_order": {"agree": 1, "disagree": 0}, "mean_difference": 1.08, "mean_absolute_difference_as_percent_of_the_mean_size": 42.1, "mean_absolute_difference_in_changes_between_members_as_percent_of_their_mean_size": 27.3}, "dielectric-dependent hybrid against r²SCAN+rVV10": {"on_each_member's_sign": {"agree": 2, "disagree": 0}, "on_each_pair's_order": {"agree": 1, "disagree": 0}, "mean_difference": 1.13, "mean_absolute_difference_as_percent_of_the_mean_size": 43.9, "mean_absolute_difference_in_changes_between_members_as_percent_of_their_mean_size": 36.4}}}]}